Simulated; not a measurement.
{"conductor": "RhAl (CsCl type)", "space_group": "Pm-3m (221)", "shape": "a free-standing (110) film", "atoms_in_the_bare_cut's_repeat": "Al3Rh3", "cover_on_the_upper_face": "N", "nominal_thickness_nm_at_r²SCAN's_lattice": 0.63, "series": ["The (110) films of RhAl (CsCl type), with N on the upper face", "Covers on the 0.63 nm (110) film of RhAl (CsCl type)"], "about": "The ballistic conductance counts the channels that are open along the current, with the atoms at rest. It's the most that this perfect periodic structure could pass, with ideal contacts, and isn't a resistivity: a real line conducts far less once it's longer than a mean free path, and roughness can scatter its surface's states most.", "method": "Plane-wave PAW DFT in VASP, in r²SCAN, PBEsol and RPBE, at 450 eV, with the datasets N, Al and Rh_pv, about 13 Å of vacuum and no dipole correction. The structure is r²SCAN's, and in PBEsol and RPBE it's scaled evenly to that method's own bulk volume, without being relaxed again. The self-consistent run, which gives the work function, has a Gaussian smearing of 0.06 eV, and k-points that span 60 Å or more. In its fixed potential we took the bands and their slopes at 554 k-points in r²SCAN, on a mesh that is 2 times as fine near the Fermi level. Our own script then continued each level linearly across its cell of that mesh, found the chemical potential at 300 K, and averaged the number of open channels over the electrons' energies. The bulk's values are calculated likewise, along the same direction. The nominal thickness is that of a layer that holds the conductor's atoms at the bulk's mean volume for an atom. The adsorption energy is over the bare film and half of a molecule of N2, at 0 K and with no zero-point energy, so a negative one binds. 1 fΩ m² is 10⁻¹⁵ Ω m², and one quantum is 77.5 µS.", "structure_found_by": "It's a flat cut through the crystal. It keeps r²SCAN's bulk lattice along its plane, in the shortest repeat. PBEsol relaxed all its atoms, both as cut and from a shaken start with no symmetry. The shaken one ended no lower, to within 4 meV, so r²SCAN then relaxed the other. Longer repeats and other packings weren't searched, so it needn't be the lowest form, and a real film might reconstruct or break up. One N atom in each repeat was then set on the upper face at 6 places in turn, and the whole film was shaken and relaxed in PBEsol. Those ended up to 2.07 eV apart, and r²SCAN relaxed the lowest, in any symmetry that it nearly had and that cost it no energy. It did the same for the next that was over 0.02 eV higher, and this is the lower of the two. Other coverages, other orders and starts beneath the face weren't tried. The cover has one atom in each repeat of the bare film, or 8.0 per nm². It's perfectly ordered, so it changes the bands but scatters nothing. Its atoms lie 3.0 Å apart, in rows that are 4.2 Å apart and run at 0° to [001] and 90° to [1-10]. r²SCAN's relaxation has 0.1 eV of smearing, and k-points that span 40 Å or more. With those it also tried a start with parallel moments and one with mixed signs. The cell is 0.015 eV lower with moments, so it was relaxed again with them, and the other methods start from those. Each method's final run also started from larger moments, whose state is taken, with no further relaxation, if it's over 3 meV lower. Another magnetic order may be lower still.", "tests": "Our sums gave free electrons' exact conductance within 1% in one, two and three dimensions, but they can miscount at a node or a small gap, usually upwards, unless the mesh there is very fine. Several metals' bulk conductances are within about 1% of those that a second code, our DFT code, gave by another method, and CoSi's and CuAl2's within 3%. A finer mesh moved most tested bulks' by at most about 1%. In seven films, of Cu, Ru, Mo, NiAl, MoP, CoSi and NbAs, a cutoff of 600 eV, 5 Å more vacuum, denser k-points or a finer mesh for the bands moved r²SCAN's conductance by at most 1.1%, its excess energy by 0.4% and its work function by 0.03 eV (0.7%). ", "lab_check": "The conductance hasn't been checked against measurements. The work functions missed our check, on 24 clean faces of ten elements, in films of 1.5 nm or more, against Derry, Kern and Worth's recommended values (as arXiv:1902.07811 quotes them). On average r²SCAN's were 0.28 eV (5.9%) off, PBEsol's 0.20 eV (4.2%) and RPBE's 0.41 eV (8.7%), mostly too low, where our mark was 5%. Their changes between faces were 38 to 43% off, against a mark of 35%, though about 89% had the right sign.", "doubts": ["Some of these results are doubtful; see the notes after them."], "results": {"r²SCAN": {"ballistic_conductance_along": {"[001]": {"in_quanta_of_2e2_over_h_per_nm_of_width": 6.32, "per_area_of_the_cross_section_per_fOhm_m2": 0.775, "the_bulk's_per_fOhm_m2": 0.469, "over_the_bulk's": 1.65, "over_the_bare_film's": 0.934, "quanta_with_the_chemical_potential_shifted_by_eV": {"-0.2": 6.77, "-0.1": 6.28, "+0.1": 5.92, "+0.2": 5.66}, "percent_in_the_up_spin": 50, "conductivity_over_the_bulk's_if_all_states_had_one_lifetime": 1.15}, "[1-10]": {"in_quanta_of_2e2_over_h_per_nm_of_width": 4.2, "per_area_of_the_cross_section_per_fOhm_m2": 0.516, "the_bulk's_per_fOhm_m2": 0.412, "over_the_bulk's": 1.25, "over_the_bare_film's": 0.794, "quanta_with_the_chemical_potential_shifted_by_eV": {"-0.2": 4.87, "-0.1": 4.35, "+0.1": 3.81, "+0.2": 3.39}, "percent_in_the_up_spin": 38, "conductivity_over_the_bulk's_if_all_states_had_one_lifetime": 0.719}}, "density_of_states_at_the_chemical_potential_per_eV_and_atom_of_the_conductor": 0.493, "the_bulk's_density_of_states": 0.217, "mean_of_the_two_faces'_work_functions_eV": 5.4, "adsorption_energy_eV_per_atom": 0.69, "moments_in_the_atoms'_spheres_muB": {"least": -0.01, "most": 0.21, "sum": 0.31}}, "PBEsol": {"lengths_scaled_by": 0.9982, "ballistic_conductance_along": {"[001]": {"in_quanta_of_2e2_over_h_per_nm_of_width": 7.11, "per_area_of_the_cross_section_per_fOhm_m2": 0.873, "the_bulk's_per_fOhm_m2": 0.482, "over_the_bulk's": 1.81, "over_the_bare_film's": 1.03, "quanta_with_the_chemical_potential_shifted_by_eV": {"-0.2": 7.72, "-0.1": 7.0, "+0.1": 7.0, "+0.2": 5.88}, "conductivity_over_the_bulk's_if_all_states_had_one_lifetime": 1.11}, "[1-10]": {"in_quanta_of_2e2_over_h_per_nm_of_width": 4.93, "per_area_of_the_cross_section_per_fOhm_m2": 0.606, "the_bulk's_per_fOhm_m2": 0.423, "over_the_bulk's": 1.43, "over_the_bare_film's": 0.902, "quanta_with_the_chemical_potential_shifted_by_eV": {"-0.2": 5.9, "-0.1": 5.56, "+0.1": 4.03, "+0.2": 3.12}, "conductivity_over_the_bulk's_if_all_states_had_one_lifetime": 0.644}}, "density_of_states_at_the_chemical_potential_per_eV_and_atom_of_the_conductor": 0.661, "the_bulk's_density_of_states": 0.233, "mean_of_the_two_faces'_work_functions_eV": 5.44, "adsorption_energy_eV_per_atom": 0.68, "moments_in_the_atoms'_spheres_muB": "none"}, "RPBE": {"lengths_scaled_by": 1.0138, "ballistic_conductance_along": {"[001]": {"in_quanta_of_2e2_over_h_per_nm_of_width": 6.82, "per_area_of_the_cross_section_per_fOhm_m2": 0.825, "the_bulk's_per_fOhm_m2": 0.479, "over_the_bulk's": 1.72, "over_the_bare_film's": 1.04, "quanta_with_the_chemical_potential_shifted_by_eV": {"-0.2": 7.38, "-0.1": 6.77, "+0.1": 6.72, "+0.2": 5.64}, "conductivity_over_the_bulk's_if_all_states_had_one_lifetime": 1.05}, "[1-10]": {"in_quanta_of_2e2_over_h_per_nm_of_width": 4.75, "per_area_of_the_cross_section_per_fOhm_m2": 0.575, "the_bulk's_per_fOhm_m2": 0.42, "over_the_bulk's": 1.37, "over_the_bare_film's": 0.868, "quanta_with_the_chemical_potential_shifted_by_eV": {"-0.2": 5.62, "-0.1": 5.26, "+0.1": 3.85, "+0.2": 2.86}, "conductivity_over_the_bulk's_if_all_states_had_one_lifetime": 0.606}}, "density_of_states_at_the_chemical_potential_per_eV_and_atom_of_the_conductor": 0.681, "the_bulk's_density_of_states": 0.254, "mean_of_the_two_faces'_work_functions_eV": 5.22, "adsorption_energy_eV_per_atom": 1.01, "moments_in_the_atoms'_spheres_muB": "none"}}, "agreement_on_the_conductance_per_area": {"[001]": {"range_across_methods_as_percent_of_their_mean": 12, "it_is": "above the bulk's in every method"}, "[1-10]": {"range_across_methods_as_percent_of_their_mean": 16, "it_is": "above the bulk's in every method"}}, "inside_the_film": {"about": "In r²SCAN. The shares of the conductance along [001] weigh each state by its projections on the atoms' spheres, which favour d orbitals.", "layers": 3, "spacings_of_the_top_layers_in_the_bulk_and_here_A": [[2.105, 2.196], [2.105, 2.057]], "the_cover": {"atoms_per_nm2": 8.0, "height_over_the_conductor's_highest_atom_A": 0.77, "bonds_within_1.25_times_its_shortest_A": {"Al": [1.81, 1.81], "Rh": [1.99]}, "percent_of_the_conductance": 9.9}, "percent_of_the_conductance_by_layer_from_the_top": [["AlRh", 34.1], ["AlRh", 25.8], ["AlRh", 30.2]]}, "structure_in_r²SCAN": {"repeat_A": [[2.9774, 0.0, 0.0], [0.0, 4.2107, 0.0]], "currents'_directions": {"[001]": [1.0, 0.0, 0.0], "[1-10]": [0.0, 1.0, 0.0]}, "atoms_A": [["Al", 1.524, 1.954, 7.539], ["Rh", 0.035, -0.152, 7.568], ["Al", 1.524, -0.151, 9.576], ["Rh", 0.035, 1.986, 9.645], ["Al", 1.524, 2.223, 12.053], ["Rh", 0.035, 0.011, 11.559], ["N", 0.035, 1.548, 12.823]], "their_moments_muB": [0.0, 0.0, 0.0, 0.0, -0.01, 0.11, 0.21]}, "notes_on_the_results": {"doubts": ["It has moments in r²SCAN, unlike the bulk in these runs. r²SCAN tends to overestimate a metal's moments, so they may be too large or spurious.", "The methods differ by over half on the largest moment, which is part of their spread.", "In r²SCAN the cover is unstable to its molecules at this coverage."]}, "run_times": ["r²SCAN relaxation of a bulk crystal, in VASP, 2 runs (2 atoms): 19 to 41 s each on 16 vCPUs (AMD EPYC, Intel Xeon).", "r²SCAN bands of a bulk crystal, in VASP (2 atoms): 330 s on 16 vCPUs (AMD EPYC).", "PBEsol relaxation of a bulk crystal, in VASP, 2 runs (2 atoms): 8 to 13 s each on 16 vCPUs (AMD EPYC).", "PBEsol bands of a bulk crystal, in VASP (2 atoms): 99 s on 16 vCPUs (AMD EPYC).", "RPBE relaxation of a bulk crystal, in VASP, 2 runs (2 atoms): 7 to 17 s each on 16 vCPUs (Intel Xeon).", "RPBE bands of a bulk crystal, in VASP (2 atoms): 109 s on 16 vCPUs (AMD EPYC).", "PBEsol relaxation of a film, in VASP, 10 runs (6 to 7 atoms): 42 to 478 s each on 16 vCPUs (AMD EPYC, Intel Xeon).", "r²SCAN relaxation of a film, in VASP, 4 runs (6 to 7 atoms): 151 to 919 s each on 16 vCPUs (AMD EPYC, Intel Xeon).", "r²SCAN single point of a film, in VASP, 8 runs (6 to 7 atoms): 124 to 787 s each on 16 vCPUs (AMD EPYC, Intel Xeon).", "r²SCAN bands of a film, in VASP, 2 runs (6 to 7 atoms): 1,003 to 4,746 s each on 16 vCPUs (AMD EPYC, Intel Xeon).", "r²SCAN single point of a bulk crystal, in VASP (2 atoms): 133 s on 16 vCPUs (Intel Xeon).", "PBEsol bands of a film, in VASP, 2 runs (6 to 7 atoms): 495 to 1,353 s each on 16 vCPUs (AMD EPYC, Intel Xeon).", "PBEsol single point of a bulk crystal, in VASP (2 atoms): 116 s on 16 vCPUs (Intel Xeon).", "RPBE bands of a film, in VASP, 2 runs (6 to 7 atoms): 509 to 568 s each on 16 vCPUs (AMD EPYC, Intel Xeon).", "RPBE single point of a bulk crystal, in VASP (2 atoms): 53 s on 16 vCPUs (Intel Xeon).", "PBEsol relaxation of a film, in VASP, which ended unfinished (7 atoms): 933 s on 16 vCPUs (AMD EPYC).", "r²SCAN relaxation of a molecule, in VASP, 2 runs (2 atoms): 21 to 35 s each on 16 vCPUs (AMD EPYC).", "r²SCAN single point of a molecule, in VASP (2 atoms): 20 s on 16 vCPUs (AMD EPYC).", "PBEsol single point of a film, in VASP, 2 runs (6 to 7 atoms): 66 to 186 s each on 16 vCPUs (AMD EPYC, Intel Xeon).", "PBEsol relaxation of a molecule, in VASP, 2 runs (2 atoms): 8 to 25 s each on 16 vCPUs (AMD EPYC, Intel Xeon).", "PBEsol single point of a molecule, in VASP (2 atoms): 11 s on 16 vCPUs (AMD EPYC).", "RPBE single point of a film, in VASP, 2 runs (6 to 7 atoms): 90 to 264 s each on 16 vCPUs (AMD EPYC).", "RPBE relaxation of a molecule, in VASP, 2 runs (2 atoms): 7 to 18 s each on 16 vCPUs (AMD EPYC, Intel Xeon).", "RPBE single point of a molecule, in VASP (2 atoms): 19 s on 16 vCPUs (AMD EPYC)."]}